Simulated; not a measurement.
{"formula": "MnGa2Br6Cl2", "space_group": "C2/m", "property": "magnetic ordering temperature, exchange couplings and magnons", "method": {"name": "r²SCAN+U+rVV10 (U = 1.7 eV on Mn) fit to collinear orders' energies, with a classical Monte Carlo", "program": "The DFT code and UppASD 6.0.2", "known_error": "On oxides and fluorides with a U it was mostly too low, and came within a quarter of the measured ordering temperature for 7 of 9 in our first test but only 1 of 11 in a second, where it gave 0.1 to 2 times the measured one, and it was far too high for a ferromagnetic iodide."}, "notes": ["The couplings are from the energies of collinear orders, with the relaxed crystal held. 10 runs were made, in cells of up to 22 atoms. The k-meshes have 16 to 18 points.", "The magnons are from linear spin-wave theory without anisotropy.", "The Curie–Weiss temperature is much rougher than an ordering temperature, and can have the wrong sign where couplings compete.", "A coupling's neighbours are the number of such pairs that an atom of its first site has, on average.", "With the same couplings, quantum spins S would have mean-field and Curie–Weiss temperatures (S + 1)/S times as large as these classical ones.", "With a U the couplings and magnons may still be too strong. Classical spins order too low, which can hide that in the temperature.", "The remaining notes are on the crystal's structure and ground state.", "In our tests on five chlorides and bromides, the gap in r²SCAN with a U was up to 1.5 eV too narrow.", "r²SCAN+U+rVV10 can choose the wrong magnetic order, or give one to a crystal that really has none."], "values": {"neel_temperature_K": 1.7, "mean_field_temperature_K": 2.4, "curie_weiss_temperature_K": -2.4, "model_keeps_the_order": true, "magnon_bandwidth_meV": 0.25, "fastest_magnon_speed_km_per_s": 0.17, "slowest_magnon_speed_km_per_s": 0.11, "mean_spins_with_what_they_induce_μB": {"Mn": 5.0}, "chief_couplings": [{"pair": "Mn–Mn", "distance_Å": 6.09, "neighbours": 2, "spins": "opposed", "J_meV": -0.17}, {"pair": "Mn–Mn", "distance_Å": 7.54, "neighbours": 4, "spins": "opposed", "J_meV": -0.07}, {"pair": "Mn–Mn", "distance_Å": 8.9, "neighbours": 2, "spins": "parallel", "J_meV": 0.0}, {"pair": "Mn–Mn", "distance_Å": 9.26, "neighbours": 4, "spins": "parallel", "J_meV": 0.0}]}, "structure": {"cell": {"a": 12.182, "b": 8.9, "c": 6.09, "beta": 96.43}, "sites": [["Mn", "2a", 0, 0, 0], ["Ga", "4i", 0.1989, 0, 0.6393], ["Br", "4i", 0.3835, 0, 0.7519], ["Br", "8j", 0.1017, 0.2056, 0.7689], ["Cl", "4i", 0.1781, 0, 0.2723]], "relaxed_in": "r²SCAN+U+rVV10 (U = 1.7 eV on Mn)", "starting_structure": "a calculated one from the Open Quantum Materials Database"}, "ground_state": {"method": "r²SCAN+U+rVV10", "program": "dft", "energy_above_hull_meV_per_atom": 0, "magnetic_order": "antiferromagnetic"}, "notes_on_the_results": {"notes": ["They are fitted to E = −Σ J e·e over pairs of unit vectors, so a positive J favours parallel spins. There are 4 couplings, out to 9.3 Å, which take in those of longer bonds. The fit misses the energies by 0.00 meV per spin, where those energies span 0.63 meV per spin.", "All of one atom's couplings add up to: Mn +0.62 meV. In such a sum each counts as positive where it favours this order. In the model, parallel spins lie 0.63 meV per spin above this order, with the structure held.", "In the model this order is stable against every small turn, so no spiral, canting or other order lies lower."]}, "run_times": {"this_property": ["r²SCAN+U+rVV10 single point, 10 runs (22 atoms, spin-polarised): from 5 s to 11 s (both of those: 18 k-points) on 16 vCPUs, summing to 79 s.", "UppASD, classical Heisenberg Monte Carlo temperature scan with the model's ground state and spin waves (2 spins and 12 couplings per cell, supercells of some thousands of spins): 19 s on 16 vCPUs (AMD EPYC).", "Together these used 26 vCPU-minutes."]}}